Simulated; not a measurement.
{"formula": "Y2NiAuAl6", "space_group": "P4mm", "property": "Bader charges", "method": {"name": "r²SCAN, with Bader's analysis of the density", "program": "our DFT code", "known_error": "In our tests on over 100 crystals, our DFT code's and VASP's mean charges of an element differed by 0.01 e in the median, and by about 0.3 e at most, in perchlorates, where our DFT code's match a calculation with all the electrons."}, "notes": ["Sites are numbered by element in the order of the structure's list, and are given only where an element's atoms differ by 0.05 e or more.", "A Bader charge is not an oxidation state: in a salt it's usually smaller, and in an alloy it also counts how the atoms share the space.", "Our own script averages the atoms' charges, and gives any maximum of the density on a bond between two like atoms of a non-metal or metalloid to those atoms.", "Electrons between the atoms, as in an electride, count as an atom's unless the density has a maximum there.", "The values leave out spin–orbit coupling."], "structure": {"cell": {"a": 4.168, "c": 10.694}, "sites": [["Y", "1a", 0, 0, 0], ["Y", "1b", 0.5, 0.5, 0.4802], ["Ni", "1a", 0, 0, 0.3495], ["Au", "1b", 0.5, 0.5, 0.8594], ["Al", "1a", 0, 0, 0.5638], ["Al", "1b", 0.5, 0.5, 0.0883], ["Al", "2c", 0.5, 0, 0.2458], ["Al", "2c", 0.5, 0, 0.7241]], "relaxed_in": "r²SCAN", "starting_structure": "a calculated one, made by putting other elements into a structure from the Materials Project or the Crystallography Open Database and relaxing it with the learned potential PET-OMat"}, "values": {"mean_charges_e": {"Y": 1.64, "Ni": -3.09, "Au": -3.24, "Al": 0.51}, "charges_of_unlike_sites_e": {"Al1": -0.12, "Al2": -0.49, "Al3": 0.99, "Al4": 0.84}, "mean_basin_volumes_Å3": {"Y": 16.5, "Ni": 28.1, "Au": 35.9, "Al": 14.8}}, "ground_state": {"method": "r²SCAN", "program": "our DFT code", "energy_above_hull_meV_per_atom": 31, "magnetic_order": "none"}, "run_times": {"this_property": ["Our DFT code, r²SCAN single point with Bader charges (10 atoms, 486 k-points): 34 s on 4 vCPUs (AMD EPYC)."]}}